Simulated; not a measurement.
{"formula": "RbCd2GaO4", "space_group": "I-42m", "property": "refractive index and optical absorption", "method": {"name": "r²SCAN by independent particles, moved to HSE06's gap, without excitons, local fields, phonons or spin–orbit coupling", "program": "dft", "known_error": "In our tests on 54 crystals with direct gaps over 1.2 eV, it missed the refractive index measured below the gap by 3% on average, while Abbe numbers were about a quarter too high, and absorption near the edge was often only half the measured."}, "notes": ["The onsets share the error of HSE06's gap. In our tests on 31 oxides and halides of Zn, Cd, Ga, In, Ge, Sn or Sb, HSE06's gap was nearly always narrower than the measured one, by 0.55 eV on average.", "The remaining notes are on the crystal's structure and ground state.", "The gap of an oxide of Zn, Cd, In or tetravalent Sn in r²SCAN is often half the real one."], "values": {"refractive_index_at_long_wavelengths": 1.96, "electronic_permittivity": 3.83, "refractive_index_at_589_nm": 2.07, "refractive_index_at_589_nm_by_polarisation": {"across c": 2.09, "along c": 2.04}, "birefringence_at_long_wavelengths": 0.075, "birefringence_at_589_nm": 0.051, "abbe_number": null, "onset_of_direct_absorption_at_1_per_μm_eV": 2.44, "onset_above_band_gap_eV": 0.12, "onset_of_direct_absorption_at_10_per_μm_eV": 3.42, "direct_absorption_at_589_nm_per_μm": 0, "efficiency_of_an_ideal_solar_cell_0.5_μm_thick_by_direct_absorption_percent": 12.9}, "structure": {"cell": {"a": 5.666, "c": 7.682}, "sites": [["Rb", "2a", 0, 0, 0], ["Cd", "4d", 0, 0.5, 0.25], ["Ga", "2b", 0, 0, 0.5], ["O", "8i", 0.188, 0.188, 0.3594]], "relaxed_in": "r²SCAN", "starting_structure": "a calculated one from the Alexandria database"}, "ground_state": {"method": "r²SCAN", "program": "dft", "energy_above_hull_meV_per_atom": 82, "magnetic_order": "none"}, "notes_on_the_results": {"notes": ["Every transition is moved up by 0.98 eV, which makes the least direct gap 2.39 eV, as in HSE06. The band gap in HSE06 is 2.32 eV, and without phonons nothing is absorbed between the two.", "The transition across r²SCAN's least direct gap, at Γ, is allowed: its Kane energy 2|p|²/m is 1.72 eV, as a mean over polarisations (0.00 across c and 5.2 along c).", "Some polarisation reaches 1 per μm at 2.39 eV, and at 2.56 eV all of them do, a spread of 0.17 eV. By axis, it is first reached at 2.56 eV across c and 2.39 eV along c.", "Up to 9 eV, the mean ε₂, smoothed by 0.1 eV, has a peak of 2.7 at 6.8 eV.", "The mean index rises by 0.1827 from 656 to 486 nm, for an Abbe number of 5.9, which doesn't count, since the crystal absorbs at or near those wavelengths.", "Sunlight (AM1.5G) offers 8.6 mA/cm² above the band gap of 2.32 eV, of which a film 500 nm thick on a mirror, with no reflection at its front, absorbs 6.9 by direct transitions. With only the radiative loss of a perfect absorber with that gap, a film's efficiency would be 12.9%."]}, "run_times": {"this_property": ["HSE06 single point with band energies (8 atoms, 5×5×5 k-mesh, bands at 5 k-points): 35 s on 16 vCPUs (Intel Xeon).", "r²SCAN single point with independent-particle optics (8 atoms, 5×5×5 k-mesh, 70 bands, k·p interpolation between the k-points): 31 s on 4 vCPUs (Intel Xeon).", "r²SCAN single point with independent-particle optics (8 atoms, 5×5×5 k-mesh, 1 k-point for the optics, 12 empty bands): 11 s on 4 vCPUs (Intel Xeon).", "Together these used 12 vCPU-minutes."]}}